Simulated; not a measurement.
{"formula": "C8H10I2", "space_group": "C2/c", "property": "relaxed structure and formation energy", "method": {"name": "r²SCAN+rVV10", "program": "dft", "known_error": "On molecular and organic crystals with hydrogen in our tests, none with a Hubbard U, it put 14 formation energies 0.1 eV per atom below their measured enthalpies, and made volumes 5% too small, on average. Its competing phases and elements may have used any of our builds. Put on one zero, their energies agreed within 0.13 meV per atom in nine of ten, but about one magnetic run in fifty ended in another state."}, "notes": ["The values with spin–orbit coupling rest on a further run, with no atom moved. All the others leave it out.", "The hull is built from a list of measured and predicted phases of these elements, in the same method. Most of those were relaxed by a learned potential and then loosely by DFT, which in a few left the potential's cell as it was.", "The formation energy leaves out zero-point energy, which matters with so much hydrogen.", "The cohesive energy is relative to free atoms, and not to free molecules.", "An organic compound can lie far above the hull and still keep, since its bonds change only over high barriers.", "The groups are judged by their atoms' distances, and leave out bonds to metals.", "A label such as C1 counts that element's sites, in the structure's order.", "The formation energy is relative to graphite, H₂ molecules and solid I₂.", "Our list of phases has no other structure of this formula, so none was compared.", "In a crystal of molecules, the gap in r²SCAN+rVV10 was typically 35 to 45% narrower than by G₀W₀ in our tests."], "structure": {"cell": {"a": 12.774, "b": 8.838, "c": 10.704, "beta": 126.41}, "sites": [["C", "8f", 0.0168, 0.1605, 0.195], ["C", "8f", 0.0196, 0.4422, 0.1954], ["C", "8f", 0.0299, 0.3, 0.4063], ["C", "8f", 0.0926, 0.0614, 0.1897], ["H", "8f", 0.0024, 0.2965, 0.0196], ["H", "8f", 0.019, 0.4575, 0.8786], ["H", "8f", 0.1169, 0.0721, 0.1088], ["H", "8f", 0.1259, 0.4471, 0.2629], ["H", "8f", 0.1368, 0.3012, 0.4826], ["I", "8f", 0.1835, 0.1262, 0.8352]], "relaxed_in": "r²SCAN+rVV10", "before_relaxation": {"source": "a measured one from the Crystallography Open Database", "space_group": "C2/c", "cell": {"a": 13.122, "b": 8.981, "c": 10.755, "beta": 123.76}, "sites": [["C", "8f", 0.0177, 0.1578, 0.1966], ["C", "8f", 0.0198, 0.4338, 0.1968], ["C", "8f", 0.024, 0.2933, 0.3983], ["C", "8f", 0.0908, 0.0608, 0.1916], ["H", "8f", 0.0075, 0.2918, 0.0387], ["H", "8f", 0.0136, 0.4795, 0.8675], ["H", "8f", 0.1053, 0.0734, 0.1169], ["H", "8f", 0.1085, 0.4394, 0.2526], ["H", "8f", 0.1128, 0.2937, 0.4628], ["I", "8f", 0.1771, 0.1195, 0.8381]]}}, "values": {"formation_energy_eV_per_atom": 0.019, "energy_above_hull_meV_per_atom": 180, "cohesive_energy_eV_per_atom": 4.38, "band_gap_eV": 3.57, "gap_is_direct": false, "least_direct_gap_eV": 3.61, "density_g_per_cm3": 2.46, "volume_Å3_per_atom": 12.16, "magnetic_order": "none", "formation_energy_with_spin_orbit_eV_per_atom": 0.021, "band_gap_with_spin_orbit_eV": 3.51, "least_direct_gap_with_spin_orbit_eV": 3.57, "covalent_groups_of_non_metals_per_formula_unit": {"C8H10I2": 1}, "dimensions_of_bonding": 0, "is_polar": false, "nearest_neighbours_Å": {"C–H": 1.08, "C–C": 1.33, "C–I": 2.09}, "neighbours": {"C1": "3 C (1 at 1.33, 1 at 1.47 and 1 at 1.51 Å)", "C2 and C3": "2 H at 1.09 to 1.10 Å (107° apart) and 2 C at 1.51 to 1.53 Å (C–C–C 110 to 111°)", "C4": "1 H at 1.08 Å, 1 C at 1.33 Å and 1 I at 2.09 Å (C–C–I 126°)", "H1, H2, H3, H4 and H5": "1 C at 1.08 to 1.10 Å", "I": "1 C at 2.09 Å"}, "lowest_mixture_of_other_formulas": [{"formula": "CH4", "space_group": "I-43m", "share_of_atoms": 0.625, "formation_energy_eV_per_atom": -0.258, "structure_is_from": "the Materials Project"}, {"formula": "C", "share_of_atoms": 0.275}, {"formula": "I2", "share_of_atoms": 0.1}], "energy_above_that_mixture_meV_per_atom": 180}, "measured": ["Measured at an unlisted temperature: a = 13.122 Å, b = 8.981 Å, c = 10.755 Å and β = 123.76° (Journal of Organic Chemistry, 2006; COD 4021626). The relaxed volume is 7.7% smaller. In the measured cell, the relaxed fractional coordinates put every atom but H within 0.13 Å of its measured place, and every H within 0.28 Å. A measured place of H is often rough, above all where it was found with X-rays, which hardly see H and put it too near the atom that it is bonded to.", "Measured: volume 13.17 Å³/atom (293 K, diffraction)."], "notes_on_the_results": {"notes": ["DFT reaches this structure both by itself and after a learned potential has taken the relaxation's first steps. No distortion of lower symmetry was looked for, except any that an order of spins or orbitals brings, so the crystal may be unstable against one.", "Its volume ends 8% smaller than in the measured structure from which it began. The calculation leaves out thermal and zero-point expansion.", "The strongest bonds, judged by their lengths, form separate C₈H₁₀I₂ groups, and the shortest contact between those is H–H at 2.17 Å. Between atoms other than H it is C–C at 3.44 Å.", "No moments survive from a start with parallel spins.", "The band gap is indirect, from the zone-boundary point k = (0.5, 0.5, −0.5) to the zone-boundary point k = (1, 0, 0). The least direct gap lies at the zone-boundary point k = (1, 0, 0). Here k is in the reciprocal axes of the conventional cell."]}, "run_times": {"relaxation_and_ground_state": ["The learned potential PET-MAD, first guess at the structure, which DFT may not use (40 atoms): 26 s on 4 vCPUs (AMD EPYC).", "r²SCAN+rVV10 single point, 2 runs (40 atoms, 18 k-points, spin-polarised): 9 to 10 s each on 16 vCPUs (AMD EPYC).", "r²SCAN+rVV10 single point (40 atoms, 16 k-points): 10 s on 4 vCPUs (AMD EPYC).", "r²SCAN+rVV10 relaxation, 4 runs (40 atoms): from 6 s (16 k-points, 2 steps) to 23 s (18 k-points, 14 steps) on 16 vCPUs (AMD EPYC), summing to 62 s.", "r²SCAN+rVV10 single point with band energies, 2 runs (40 atoms, 3×3×3 k-mesh): 11 s (bands at 67 k-points) and 16 s (bands at 27 k-points) on 16 vCPUs (AMD EPYC).", "r²SCAN+rVV10+SOC single point with band energies (40 atoms, 16 k-points, bands at 10 k-points): 17 s on 16 vCPUs (AMD EPYC).", "Together these used 36 vCPU-minutes."]}}